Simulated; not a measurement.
{"reaction": "[In(H₂O)₆]³⁺ + C₃H₆NO₂⁻ ⇌ [In(C₃H₇NO₂)(OH)(H₂O)₄]²⁺ + H₂O", "what": "Binding of C₃H₆NO₂⁻, to give In(III) with 1 × β-alaninate, at a net charge of +2", "ligand": {"name": "β-alaninate", "as_a_neutral_molecule": "C₃H₇NO₂", "SMILES_without_its_movable_protons,_and_with_its_donors_numbered": "[NH2:1]CCC([O-:2])=[O:3]"}, "about": "An equilibrium in water at 25 °C and infinite dilution, of the sort that decides what wet etches, cleans and polishes dissolve and keep in solution. A complex here has one central atom, and is given in its lowest form found, with whatever number of bound waters that has. Ions and ligands are crossed to fill series, so many of these species would really precipitate, polymerise or react further, or form too slowly to be seen, and none of that is considered.", "series": ["Binding of C₃H₆NO₂⁻, to give M(III) with 1 × β-alaninate, at a net charge of +2", "Binding of L, with a charge of −1, to give In(III) with 1 × L, at a net charge of +2", "Binding of C₃H₆NO₂⁻, to give In(III) with n × β-alaninate, at a net charge of +3 − n"], "method": {"solvent": "There are two models of the water, both inside a continuum. The fuller one gives each solute 12 explicit outer waters, beyond any that are bound to its centre. The other has no outer waters. The continuum has no hydrogen bonds, and hydrates small or highly charged ions too weakly, so without outer waters a reaction that neutralises charge is often too favourable by many powers of ten.", "structures": "The learned potential OrbMol-v2, with a cheap continuum and corrections from DFT, searched the number of bound waters, the donors, the protons' places, the shape and the conformation. The lowest forms were then relaxed in B3LYP-D4 by PySCF, in C-PCM water with SMD's radii, with def2-SVP on H to F, def2-TZVP on heavier atoms (less the main groups' f functions), and diffuse functions on N, chalcogens and halogens. They were ranked by their free energy in ωB97M-V, the main method, less 8 kJ/mol for each bound water, which is our estimate of its gain from outer waters. The lowest was given outer waters, as were any close second and any likely form with one or two more bound waters, which may last only among outer ones. The lowest of those was then taken, by that method and the potential's vibrations, or by DFT's own where those were in doubt. It's used in every method. The model with no outer waters uses the form from which that cluster was begun, which needn't be its own lowest. Except under its clusters, a species is described below as it is with no outer waters.", "outer_waters": "The learned potential searched about 250 arrangements of the outer waters on that form, and B3LYP-D4 relaxed the whole of the likeliest cluster in which the solute keeps its protons and ligands. Its vibrations are from one-sided differences of DFT's forces, less the potential's estimate of their anharmonic error. A solute X has the chemical potential of X(H₂O)₁₂, less that of (H₂O)₁₂ at a twelfth of the liquid's concentration. One minimum so stands for the liquid's many arrangements. Bound waters may come off as it relaxes, which leaves more than 12 outer ones, and those further ones are subtracted at water's own chemical potential. The solute's conformation isn't searched again among the waters, so it may keep an inner hydrogen bond that they would really open. A free ligand, or an ion with only water's ligands, usually has the mean of two or three independent searches. Any CCSD(T) value with outer waters is ωB97M-V's, plus what CCSD(T) changes in the reaction without them, in which each proton is for this counted as H₃O⁺ less H₂O. There is none if a species has another form among the waters.", "free_energies": "All methods share the terms for nuclear motion: a rigid rotor with B3LYP-D4's unscaled harmonic vibrations, from differences of its forces, with Grimme's free-rotor entropy for modes under about 100 cm⁻¹. Small imaginary wavenumbers, which waters' nearly free turns often give, count as real. The terms include the spin's multiplicity and the symmetry number, which for a complex and its clusters is that of its donors on the nearest ideal polyhedron, halved if it's chiral and its ligand isn't. A linear complex has the whole molecule's, if that is larger. Other forms, conformers and orbital degeneracy aren't counted. Solutes are at 1 mol/L, and water is the pure liquid.", "energies": "Final energies are single points by PySCF, in the def2-TZVPD basis with density fitting, in SMD's continuum of water at 25 °C, with SMD18's radii for Br and I and at least 2 Å for each metal. Elements past Kr have def2's scalar-relativistic core potentials, and there is no other relativity, no spin–orbit coupling and no counterpoise correction. The second continuum is C-PCM, with 1.2 times the van der Waals radii (1.32 Å for H, and at least 2.4 Å for metals) and no surface tensions. The values in a vacuum are on the same structures. There most ions with two or more negative charges don't bind their last electrons, which only the basis holds in. CCSD(T) is a composite estimate of its basis limit in a vacuum, with ωB97M-V's solvation energy added: Hartree–Fock in quadruple zeta, MP2's correlation extrapolated from triple and quadruple zeta (both by PySCF), and Psi4's DLPNO-CCSD(T) less its local MP2 in triple zeta, with its normal cut-offs, but for a tight one on pairs and looser ones on triples. The bases are jun-cc-pV(n+d)Z for H, B to F and Al to Cl, cc-pwCVnZ for the d block, and aug-cc-pwCVnZ less its highest diffuse shell for the heavier p block, with core potentials from Cu on. The d block's outer cores and the heavier p block's d shells are correlated, and other cores are frozen. On 14 small reactions of ours, the local approximation was 0.014 eV (0.6% of their mean size) from canonical CCSD(T) on average, and at most 0.04 eV (3%), and bound every complex a little too weakly.", "water": "With outer waters, a water molecule's chemical potential is the step from (H₂O)₁₂ to (H₂O)₁₃, by the means of about 16 searches of each. Without them, it's that of one molecule in the continuum, at 55.34 mol/L.", "properties": "Charges, spins and Wiberg's bond orders are of ωB97M-V's orbitals in SMD, in intrinsic atomic orbitals that are built on the free atoms' Hartree–Fock orbitals. The frontier levels are that calculation's too, where the lowest empty one is often a diffuse state, and the dipole is about the centre of mass.", "tests": "Of 464 species that were searched again with twice the starts, 13 came out over 14 kJ/mol lower with outer waters, which is 2.5 powers of ten in a constant, and 13 as much higher. The largest fall was 25 kJ/mol. Of 925 searches of outer waters on ions that had several, 1 ended over 25 kJ/mol above their middle one, or the lower of two. Such a stray is left out, but wouldn't be noticed in a complex with a ligand, which nearly always has only one. In 189 reactions with no outer waters, ωB97M-V/def2-QZVPPD was 2.9 kJ/mol from the main method on average (4.2% of their free energies' mean size). In 189 reactions with no outer waters, ωB97M-V by Psi4 was 0.9 kJ/mol from the main method on average (1.3% of their free energies' mean size).", "runs": "The runs below include those on rival forms, whose warnings needn't apply to the forms that are used."}, "results": [{"model": "with 12 outer waters", "equation": "[In(H₂O)₆]³⁺ + C₃H₆NO₂⁻ ⇌ [In(C₃H₇NO₂)(OH)(H₂O)₄]²⁺ + H₂O", "known_error": "Against 553 binding constants that were measured, or follow from measured constants, ωB97M-V's values with 12 outer waters were 2.5 powers of ten off on average (50% of their mean size), with a mean error of +1.8. The other methods' average misses were: PBE0-D3(BJ) 3.3, r²SCAN-D4 2.9, CCSD(T) 2.5 (on 131). Between like-charged cases that differ only in the ion or the ligand, the 2741 changes were off by 67% of their measured mean size, and 92% of the 1754 of a power of ten or more had the right sign. Within one oxidation state, the 2708 changes were off by 67% of their measured mean size, and 92% of the 1736 of a power of ten or more had the right sign. The check of ωB97M-V, whose marks were 2 powers of ten, 50% and 85%, was missed. For the 172 with a ligand that we class, like this one, as binding by two donors, the mean error was +2.3, with a standard deviation of 1.8. For the 51 with this case's charges, the mean error was +0.3, with a standard deviation of 2.1. For the 17 with this ion, the mean error was +0.4, with a standard deviation of 2.4. Too few have this ligand to give an error for those.", "scatter": "Independent searches of one solute's outer waters scatter by about 6 kJ/mol, which here is a standard deviation of about 1.4 in the value.", "log₁₀ K of binding": {"ωB97M-V": 9.6, "PBE0-D3(BJ)": 9.7, "r²SCAN-D4": 10.1, "CCSD(T)": 10.9}, "agreement": "The 4 methods agree in sign, and span 1.3, or 14% of ωB97M-V's value. They share the structures and the model of the water, whose errors aren't in that spread."}, {"model": "with no outer waters", "equation": "[In(H₂O)₆]³⁺ + C₃H₆NO₂⁻ ⇌ [In(C₃H₇NO₂)(OH)(H₂O)₄]²⁺ + H₂O", "known_error": "Against 553 binding constants that were measured, or follow from measured constants, ωB97M-V's values with no outer waters were 9.3 powers of ten off on average (185% of their mean size), with a mean error of +9.3. The other methods' average misses were: PBE0-D3(BJ) 10.0, r²SCAN-D4 10.1, LC-ωPBE-D3(BJ) 10.4, CCSD(T) 9.1 (on 188). Between like-charged cases that differ only in the ion or the ligand, the 2741 changes were off by 121% of their measured mean size, and 93% of the 1754 of a power of ten or more had the right sign. Within one oxidation state, the 2708 changes were off by 120% of their measured mean size, and 93% of the 1736 of a power of ten or more had the right sign. The check of ωB97M-V, whose marks were 2 powers of ten, 50% and 85%, was missed. For the 172 with a ligand that we class, like this one, as binding by two donors, the mean error was +9.8, with a standard deviation of 4.6. For the 51 with this case's charges, the mean error was +10.5, with a standard deviation of 5.4. For the 17 with this ion, the mean error was +11.2, with a standard deviation of 5.1. Too few have this ligand to give an error for those.", "log₁₀ K of binding": {"ωB97M-V": 19.2, "PBE0-D3(BJ)": 20.7, "r²SCAN-D4": 21.3, "LC-ωPBE-D3(BJ)": 19.9, "CCSD(T)": 20.4}, "agreement": "The 5 methods agree in sign, and span 2.1, or 11% of ωB97M-V's value. They share the structures and the model of the water, whose errors aren't in that spread.", "in_another_continuum": {"ωB97M-V in C-PCM": 31.9}}], "free_energy's_parts_kJ_per_mol": {"ωB97M-V energy in a vacuum": -1499.9, "ωB97M-V SMD solvation": 1360.9, "B3LYP-D4 nuclear motion, with spin and symmetry": 29.4, "total with no outer waters": -109.7, "ωB97M-V change to the model with outer waters": 54.7, "total with 12 outer waters": -55.0}, "species": [{"species": "[In(H₂O)₆]³⁺", "spin": "singlet", "coordination_number": 6, "shape": "octahedral", "bonds_to_the_centre": [{"donor": "H₂O", "B3LYP-D4_lengths_Å": [2.191, 2.192, 2.193, 2.193, 2.197, 2.199], "ωB97M-V_bond_orders": [0.33, 0.33, 0.33, 0.33, 0.33, 0.33]}], "ωB97M-V_charges_e": {"In": 1.79, "H₂O, on average": 0.2}, "most_positive_proton": {"on": "O", "ωB97M-V_charge_e": 0.451, "B3LYP-D4_bond_length_Å": 0.974}, "ωB97M-V_levels_eV": {"highest filled": -13.05, "lowest empty": -0.287}, "ωB97M-V_dipole_D": 6.04, "ωB97M-V_SMD_solvation_energy_kJ_per_mol": -1974.4, "CCSD_T1_diagnostic": 0.0109, "B3LYP-D4_zero_point_energy_kJ_per_mol": 389.9, "symmetry_number": 24, "searched": {"relaxations by the learned potential": 264, "constitutions ranked by DFT": 9, "forms that DFT began to relax": 6}, "other_forms": [{"form": "[In(H₂O)₇]³⁺", "spin": "singlet", "shape": "capped trigonal prismatic", "donors": {"H₂O": 7}, "free_energy_above_it_with_no_outer_waters_kJ_per_mol": {"ωB97M-V": 15.3, "PBE0-D3(BJ)": 21.7, "r²SCAN-D4": 11.4, "LC-ωPBE-D3(BJ)": 23.9}}, {"form": "[In(H₂O)₈]³⁺", "spin": "singlet", "shape": "square antiprismatic", "donors": {"H₂O": 8}, "free_energy_above_it_with_no_outer_waters_kJ_per_mol": {"ωB97M-V": 23.5, "PBE0-D3(BJ)": 35.5, "r²SCAN-D4": 18.6, "LC-ωPBE-D3(BJ)": 40.1}}], "forms_compared_with_outer_waters": {"about": "Each is from its own search, and as DFT left it. Their free energies are by ωB97M-V and the learned potential's vibrations, and are unsure by about 10 kJ/mol. ", "forms": [{"form": "[In(H₂O)₆]³⁺", "spin": "singlet", "shape": "octahedral", "donors": {"H₂O": 6}, "free_energy_kJ_per_mol": 0}, {"form": "[In(H₂O)₈]³⁺", "spin": "singlet", "shape": "dodecahedral", "donors": {"H₂O": 8}}]}, "its_clusters_with_outer_waters": [{"hydrogen_bonds_given_to_the_outer_waters": 12, "hydrogen_bonds_taken_from_them": 3, "ωB97M-V_charge_on_them_e": 0.91, "B3LYP-D4_bonds_to_the_centre_Å": {"H₂O": [2.196, 2.199, 2.2, 2.203, 2.204, 2.215]}, "ωB97M-V_chemical_potential_less_that_with_no_outer_waters_kJ_per_mol": -68.6}, {"hydrogen_bonds_given_to_the_outer_waters": 12, "hydrogen_bonds_taken_from_them": 2, "ωB97M-V_charge_on_them_e": 0.98, "B3LYP-D4_bonds_to_the_centre_Å": {"H₂O": [2.168, 2.185, 2.198, 2.198, 2.219, 2.233]}, "ωB97M-V_chemical_potential_less_that_with_no_outer_waters_kJ_per_mol": -74.7}]}, {"species": "C₃H₆NO₂⁻", "spin": "singlet", "most_positive_proton": {"on": "N", "ωB97M-V_charge_e": 0.297, "B3LYP-D4_bond_length_Å": 1.021}, "ωB97M-V_most_negative_donor's_charge_e": -0.79, "ωB97M-V_levels_eV": {"highest filled": -9.236, "lowest empty": 1.227}, "ωB97M-V_dipole_D": 9.16, "ωB97M-V_SMD_solvation_energy_kJ_per_mol": -305.6, "CCSD_T1_diagnostic": 0.0149, "B3LYP-D4_zero_point_energy_kJ_per_mol": 248.9, "symmetry_number": 1, "searched": {"relaxations by the learned potential": 176, "constitutions ranked by DFT": 1, "forms that DFT began to relax": 5}, "its_clusters_with_outer_waters": [{"hydrogen_bonds_given_to_the_outer_waters": 0, "hydrogen_bonds_taken_from_them": 6, "ωB97M-V_charge_on_them_e": -0.46, "ωB97M-V_chemical_potential_less_that_with_no_outer_waters_kJ_per_mol": -20.6}, {"hydrogen_bonds_given_to_the_outer_waters": 0, "hydrogen_bonds_taken_from_them": 6, "ωB97M-V_charge_on_them_e": -0.46, "ωB97M-V_chemical_potential_less_that_with_no_outer_waters_kJ_per_mol": -15.7}, {"hydrogen_bonds_given_to_the_outer_waters": 0, "hydrogen_bonds_taken_from_them": 6, "ωB97M-V_charge_on_them_e": -0.47, "ωB97M-V_chemical_potential_less_that_with_no_outer_waters_kJ_per_mol": -18.3}]}, {"species": "[In(C₃H₇NO₂)(OH)(H₂O)₄]²⁺", "spin": "singlet", "coordination_number": 6, "shape": "octahedral", "opposite_each_other": ["H₂O and H₂O", "H₂O and OH", "H₂O and carboxyl O of C₃H₇NO₂"], "bonds_to_the_centre": [{"donor": "carboxyl O of C₃H₇NO₂", "B3LYP-D4_lengths_Å": [2.159], "ωB97M-V_bond_orders": [0.37]}, {"donor": "OH", "B3LYP-D4_lengths_Å": [2.075], "ωB97M-V_bond_orders": [0.54]}, {"donor": "H₂O", "B3LYP-D4_lengths_Å": [2.237, 2.238, 2.245, 2.252], "ωB97M-V_bond_orders": [0.3, 0.29, 0.3, 0.28]}], "ωB97M-V_charges_e": {"In": 1.64, "C₃H₇NO₂": 0.27, "H₂O, on average": 0.16, "OH": -0.55}, "the_ligands'_movable_protons_are_on": {"amine N": 1}, "most_positive_proton": {"on": "O", "ωB97M-V_charge_e": 0.443, "B3LYP-D4_bond_length_Å": 0.973}, "ωB97M-V_levels_eV": {"highest filled": -10.616, "lowest empty": 0.047}, "ωB97M-V_dipole_D": 12.13, "ωB97M-V_SMD_solvation_energy_kJ_per_mol": -888.3, "CCSD_T1_diagnostic": 0.0131, "B3LYP-D4_zero_point_energy_kJ_per_mol": 587.0, "symmetry_number": 1, "searched": {"relaxations by the learned potential": 220, "constitutions ranked by DFT": 32, "forms that DFT began to relax": 9}, "other_forms": [{"form": "[In(C₃H₆NO₂)(H₂O)₄]²⁺", "spin": "singlet", "shape": "octahedral", "donors": {"amine N of C₃H₆NO₂": 1, "carboxyl O of C₃H₆NO₂": 1, "H₂O": 4}, "free_energy_above_it_with_no_outer_waters_kJ_per_mol": {"ωB97M-V": -3.8, "PBE0-D3(BJ)": -1.2, "r²SCAN-D4": 7.3, "LC-ωPBE-D3(BJ)": -8.5}}, {"form": "[In(C₃H₇NO₂)(OH)(H₂O)₃]²⁺", "spin": "singlet", "shape": "octahedral", "donors": {"carboxyl O of C₃H₇NO₂": 2, "OH": 1, "H₂O": 3}, "the_ligands'_movable_protons_are_on": {"amine N": 1}, "free_energy_above_it_with_no_outer_waters_kJ_per_mol": {"ωB97M-V": 1.2, "PBE0-D3(BJ)": 5.3, "r²SCAN-D4": 5.9, "LC-ωPBE-D3(BJ)": 0.8}}], "B3LYP-D4_harmonic_wavenumbers_cm⁻¹": "28 52 56 68 73 86 101 108 116 121 124 135 141 146 152 208 237 249 258 290 296 330 344 360 388 416 462 464 467 497 499 536 633 635 638 654 660 691 796 854 879 954 961 1009 1061 1119 1122 1247 1317 1347 1398 1406 1425 1454 1537 1571 1576 1578 1586 1603 1611 1650 2688 3065 3095 3105 3127 3169 3445 3505 3723 3728 3730 3772 3798 3800 3801 3803", "B3LYP-D4_atoms_Å": "In 0.000 0.000 0.000; N 4.043 0.274 -0.465; C 4.215 0.055 1.004; C 3.776 -1.339 1.437; C 2.313 -1.626 1.140; O 1.491 -0.671 1.409; O 1.974 -2.716 0.637; H 4.474 1.163 -0.744; H 4.512 -0.463 -1.009; H 3.636 0.835 1.513; H 5.278 0.199 1.235; H 4.399 -2.115 0.971; H 3.920 -1.408 2.528; O -0.031 1.995 1.045; O -1.601 -0.428 1.505; O -1.683 0.766 -1.273; O -0.318 -2.148 -0.541; O 1.479 0.415 -1.395; H 3.022 0.320 -0.786; H -0.284 -2.324 -1.496; H -1.520 0.700 -2.231; H -0.279 2.737 0.466; H -2.205 -1.148 1.254; H -2.545 0.341 -1.118; H 0.493 -2.584 -0.139; H 0.826 2.241 1.436; H 1.317 1.251 -1.857; H -2.165 0.329 1.740", "forms_compared_with_outer_waters": {"about": "Each is from its own search, and as DFT left it. Their free energies are by ωB97M-V and the learned potential's vibrations, and are unsure by about 10 kJ/mol. ", "forms": [{"form": "[In(C₃H₇NO₂)(OH)(H₂O)₄]²⁺", "spin": "singlet", "shape": "octahedral", "donors": {"carboxyl O of C₃H₇NO₂": 1, "H₂O": 4, "OH": 1}, "the_ligands'_movable_protons_are_on": {"amine N": 1}, "free_energy_kJ_per_mol": 0}, {"form": "[In(C₃H₆NO₂)(H₂O)₄]²⁺", "spin": "singlet", "shape": "octahedral", "donors": {"amine N of C₃H₆NO₂": 1, "carboxyl O of C₃H₆NO₂": 1, "H₂O": 4}, "free_energy_kJ_per_mol": 4}, {"form": "[In(C₃H₇NO₂)(OH)(H₂O)₅]²⁺", "spin": "singlet", "shape": "pentagonal bipyramidal", "donors": {"carboxyl O of C₃H₇NO₂": 1, "H₂O": 5, "OH": 1}, "the_ligands'_movable_protons_are_on": {"amine N": 1}, "free_energy_kJ_per_mol": 29}]}, "its_clusters_with_outer_waters": [{"hydrogen_bonds_given_to_the_outer_waters": 8, "hydrogen_bonds_taken_from_them": 4, "ωB97M-V_charge_on_them_e": 0.43, "B3LYP-D4_bonds_to_the_centre_Å": {"carboxyl O of C₃H₇NO₂": [2.184], "OH": [2.116], "H₂O": [2.201, 2.213, 2.227, 2.236]}, "ωB97M-V_chemical_potential_less_that_with_no_outer_waters_kJ_per_mol": -44.2}], "the_first_cluster's_B3LYP-D4_atoms_Å": "In 0.000 0.000 0.000; N 4.398 0.867 0.492; C 4.506 0.178 1.810; C 3.957 -1.238 1.750; C 2.507 -1.371 1.321; O 1.870 -0.284 1.091; O 2.015 -2.518 1.204; H 4.867 1.779 0.509; H 4.814 0.290 -0.291; H 3.969 0.791 2.545; H 5.568 0.158 2.083; H 4.556 -1.865 1.070; H 4.051 -1.698 2.747; O -0.188 2.030 0.917; O -1.305 -0.699 1.645; O -1.889 0.190 -1.114; O -0.014 -2.161 -0.539; O 1.148 0.705 -1.631; H 3.410 1.029 0.260; H 0.196 -2.312 -1.506; H -1.763 0.124 -2.101; H -0.377 2.706 0.202; H -0.888 -1.343 2.284; H -2.477 0.961 -0.884; H 0.726 -2.535 0.002; H 0.678 2.345 1.311; H 0.541 0.911 -2.358; H -1.754 0.023 2.141; O 2.287 3.023 -1.104; H 1.928 2.111 -1.335; H 3.012 3.202 -1.720; O -2.469 1.669 2.360; H -1.607 2.026 2.048; H -2.660 2.101 3.206; O -1.372 -0.339 -3.680; H -0.692 -1.049 -3.569; H -0.942 0.347 -4.213; O -3.508 2.114 -0.200; H -3.279 2.046 0.755; H -3.267 3.019 -0.451; O 5.275 -0.746 -1.566; H 5.894 -0.287 -2.177; H 4.429 -0.840 -2.066; O 2.187 3.019 1.621; H 2.112 3.913 1.988; H 2.380 3.144 0.659; O -0.057 -2.530 3.115; H -0.555 -3.360 3.166; H 0.663 -2.699 2.469; O 7.116 0.593 -3.179; H 6.746 1.350 -3.661; H 7.510 0.036 -3.870; O 0.477 -2.311 -3.139; H 0.497 -3.173 -3.621; H 1.387 -1.932 -3.179; O -0.340 3.894 -0.991; H 0.615 3.760 -1.194; H -0.809 3.625 -1.795; O 2.830 -0.894 -2.878; H 3.010 -0.459 -3.726; H 2.232 -0.254 -2.378; O 0.427 -4.735 -4.433; H 1.221 -5.272 -4.282; H 0.368 -4.656 -5.399"}], "run_times": ["a search by a learned potential (OrbMol-v2, with a cheap continuum), with single points by B3LYP-D4 in C-PCM water in PySCF, 3 runs (3 to 25 atoms): 18 to 179 s each on 8 vCPUs (AMD EPYC).", "relaxation of the likeliest forms by B3LYP-D4 in C-PCM water, in PySCF, 2 runs (19 to 25 atoms): 99 to 591 s each on 8 vCPUs (AMD EPYC, Intel Xeon).", "a search by a learned potential (OrbMol-v2, with a cheap continuum), with single points and forces by B3LYP-D4 in C-PCM water in PySCF (25 atoms): 411 s on 8 vCPUs (AMD EPYC).", "relaxation of the likeliest forms by B3LYP-D4 in C-PCM water, in PySCF, 2 runs (3 to 12 atoms): 17 to 199 s each on 4 vCPUs (AMD EPYC).", "vibrations by B3LYP-D4 in C-PCM water, in PySCF, 2 runs (3 to 12 atoms): 5 to 190 s each on 4 vCPUs (AMD EPYC).", "def2-TZVPD single points in PySCF, in four functionals in SMD water, and in ωB97M-V also in C-PCM and a vacuum, 12 runs (3 to 28 atoms): 11 to 1,548 s each on 4 vCPUs (AMD EPYC, Intel Xeon).", "vibrations by B3LYP-D4 in C-PCM water, in PySCF, 6 runs (19 to 28 atoms): 238 to 1,310 s each on 16 vCPUs (AMD EPYC, Intel Xeon).", "a search of outer waters by a learned potential (OrbMol-v2, with a cheap continuum), 10 runs (48 to 67 atoms): 503 to 1,551 s each on 32 vCPUs (AMD EPYC, Intel Xeon).", "relaxation with outer waters by B3LYP-D4 in C-PCM water, in PySCF, 8 runs (48 to 61 atoms): 413 to 1,403 s each on 16 vCPUs (AMD EPYC, Intel Xeon).", "def2-TZVPD single points in PySCF, in three functionals in SMD water, 5 runs (48 to 55 atoms): 660 to 1,727 s each on 16 vCPUs (AMD EPYC).", "def2-TZVPD single points in PySCF, in three functionals in SMD water, 5 runs (61 to 67 atoms): 846 to 1,490 s each on 32 vCPUs (AMD EPYC, Intel Xeon).", "vibrations with outer waters by B3LYP-D4 in C-PCM water, in PySCF, 10 runs (48 to 64 atoms): 1,533 to 3,383 s each on 32 vCPUs (AMD EPYC, Intel Xeon).", "a search by a learned potential (OrbMol-v2, with a cheap continuum), with single points and forces by B3LYP-D4 in C-PCM water in PySCF (31 atoms): 1,063 s on 16 vCPUs (Intel Xeon).", "relaxation of the likeliest forms by B3LYP-D4 in C-PCM water, in PySCF (31 atoms): 976 s on 16 vCPUs (Intel Xeon).", "def2-TZVPD single points in PySCF, in four functionals in SMD water, and in ωB97M-V also in C-PCM and a vacuum (31 atoms): 768 s on 8 vCPUs (AMD EPYC).", "a search for forms with more bound waters by a learned potential (OrbMol-v2, with a cheap continuum), with single points by B3LYP-D4 in C-PCM water in PySCF (31 atoms): 131 s on 8 vCPUs (AMD EPYC).", "relaxation with outer waters by B3LYP-D4 in C-PCM water, in PySCF, 2 runs (64 to 67 atoms): 795 to 1,126 s each on 32 vCPUs (AMD EPYC)."]}